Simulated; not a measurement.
{"material": "A free film of polar orthorhombic (Pca2₁) ZrO2 with (101) faces, 12 layers of cations thick, at its crystal's own lattice, with 1 × (OH⁻ added on the polarisation's positive face and H⁺ added on its negative one) in the cell", "series": ["A free film of polar orthorhombic (Pca2₁) ZrO2 with (101) faces, at its crystal's own lattice, with 1 × (OH⁻ added on the polarisation's positive face and H⁺ added on its negative one) in the cell. What changes is the thickness.", "A free film of polar orthorhombic (Pca2₁) ZrO2 with (101) faces, 12 layers of cations thick, at its crystal's own lattice. What changes is what cancels the polarisation's bound charge.", "A free film of a compound in the phase polar orthorhombic (Pca2₁) with (101) faces, 12 layers of cations thick, at its crystal's own lattice, with 1 × (OH⁻ added on the polarisation's positive face and H⁺ added on its negative one) in the cell. What changes is the compound."], "method": "Plane-wave PAW DFT in VASP 6.6.1, with static nuclei and a 600 eV cutoff, on a neutral periodic film of Zr24O49H2 with 14 Å of vacuum and a dipole correction. It was cut from the crystal's r²SCAN+rVV10 structure (indexed on a cell of 5.273, 5.062 and 5.085 Å at 90.0°, 90.0° and 90.0°), with a face of 5.062 × 7.325 Å at 90.0°. Energies are on a 2×1 k-mesh that is shifted off Γ. Levels are on a 2×2 one with Γ, which can miss a band's edge, and so are HSE06's energies, as differences from r²SCAN+rVV10's. One-shot HSE06 is HSE06's energy and levels on r²SCAN+rVV10's orbitals, without self-consistency. There is no vibrational energy, substrate or electrode. The learned potential PET-MAD, with an electrostatic term of ours, relaxed 832 arrangements of a face on 1 cut of the crystal, with the inside held, and then 47 whole films. It also relaxed 1 start made from the forms that like films take at another thickness or strain, in a smaller cell or in a like compound. With steps from PET-MAD, r²SCAN+rVV10 relaxed 2 structures, and this is the lowest that keeps the phase. The others ended +0.19 eV from it. No larger cell was searched, and no other phase unless this film or a like one fell into it. Every atom was free, with no symmetry. The other functionals' values are single points on that structure and on its crystal's. By our own marks, a film keeps its phase if at most a twentieth of its middle layers' bonds break, as few are new, and as vectors they lie within 0.35 Å of the crystal's on average. A bond that moves by over 1.2 Å counts as broken.", "known_errors": ["We have no measured energy for this sort of ending.", "The crystals' ionisation energies in HSE06, one-shot or self-consistent, against 9 from photoemission on oxides and GaN: 7% off on average (our mark is 10%), and 3 are too large in size; the changes between them are 71% off (mark 50%), and 24 of 27 go the right way. This missed our marks.", "A search with twice the effort, from another seed, found a lower form, by over 0.02 J/m², in 3 of 34 films with an ending or moved ions that keep their phase. The largest gain was 0.09 J/m², or 8% of their mean surface energy.", "The records give the forms so found, but a film with no such start may have missed as much.", "With hydrogen on the faces, the levels depend on which of several nearly tied arrangements is lowest. In 33 of our first 94 watered films with several forms, those within 0.1 eV of each other differed by over 0.5 eV in the vacuum's step, and by up to 1.9 eV, or 30% of an ionisation energy.", "In PBEsol, Quantum ESPRESSO's energies for each area differ from VASP's by 1.1% on average, in 82 of our bare films.", "On average over the 319 of our bare ZrO2 films that had both, one-shot HSE06 differs from self-consistent HSE06 by 0.2% in the energy for each area, +0.05 eV (+0.6%) in the ionisation energy and +0.12 eV (+2.4%) in the gap."], "doubts": ["Some of these results are doubtful; see the notes after them."], "thickness_at_the_crystal's_density_nm": 2.2, "r²SCAN+rVV10_phase": "Of the 81 bonds that its middle has as cut, it has broken 0, and it has made 0 new. As vectors they lie 0.03 Å from the crystal's. The coordination there is 6.8. So it keeps its phase.", "energies": {"about": "The film's energy over that of its crystal and the gases, for the area of its two faces, so it's their mean. The cell takes up 1 H2O, as free molecules at 0 K.", "surface_energy_J_per_m2": {"r²SCAN+rVV10": 1.399, "r²SCAN": 1.202, "PBEsol": 1.144, "LDA": 1.306, "one-shot HSE06": 1.158, "spread_as_percent_of_the_main_value": 18}, "the_compound's_usual_phase": "monoclinic (P2₁/c)", "the_film's_energy_over_that_phase's_crystal_and_the_gases_meV_per_cation": {"r²SCAN+rVV10": 304.6, "r²SCAN": 281.8, "PBEsol": 272.9, "LDA": 292.0, "one-shot HSE06": 285.7}, "its_own_crystal's_part_of_that_meV_per_cation": {"r²SCAN+rVV10": 34.8, "r²SCAN": 50.0, "PBEsol": 52.3, "LDA": 40.1, "one-shot HSE06": 62.4}, "energy_of_the_change_from_the_bare_film_eV": {"for": "each pair of charges", "r²SCAN+rVV10": -2.363, "r²SCAN": -2.214, "PBEsol": -1.862, "LDA": -1.973, "one-shot HSE06": -1.837, "methods_agree_on_the_sign": "yes"}}, "r²SCAN+rVV10_stress": {"about": "The film's stress beyond its crystal's, as the mean of its two faces. It's positive where a face would shrink, and x is along the cell's first axis.", "surface_stress_N_per_m": {"xx": 0.66, "yy": 5.17, "xy": -1.34}}, "r²SCAN+rVV10_polarisation": {"the_crystal's_bound_charge_by_formal_charges": "0.91 e on each face of the cell (39 μC/cm²), positive on the bottom", "opposite_charge_of_the_moved_ions_e": 1, "cations'_mean_shift_against_the_anions_along_x_y_and_the_normal_A": {"in_the_crystal": [0.0, -0.201, -0.208], "in_the_film's_middle": [0.0, -0.209, -0.225]}, "about_that_shift": "The film's is the crystal's, plus the mean change in each middle cation's offset from the centre of the 8 anions that are its nearest in the unstrained crystal.", "that_shift_in_the_middle_along_the_crystal's_as_percent_of_it": 106}, "levels_eV": {"the_top's_vacuum_over_the_bottom's": {"r²SCAN+rVV10": -0.21, "r²SCAN": -0.22, "PBEsol": -0.16, "LDA": -0.13}, "about_the_edges": "Against the vacuum beside each face. The film's own edges are its last filled and first empty levels, wherever in the film they lie. The crystal's edges are those of the bulk, placed by the mean potential at the middle layers' cations, so they leave out surface states and confinement.", "the_film's_own_edges": {"r²SCAN+rVV10": {"top": {"ionisation_energy": 6.03, "electron_affinity": 2.03}, "bottom": {"ionisation_energy": 6.24, "electron_affinity": 2.24}, "gap": 4.0}, "one-shot HSE06": {"top": {"ionisation_energy": 6.76, "electron_affinity": 1.59}, "bottom": {"ionisation_energy": 6.98, "electron_affinity": 1.81}, "gap": 5.17}}, "the_crystal's_edges": {"r²SCAN+rVV10": {"top": {"ionisation_energy": 6.02, "electron_affinity": 1.63}, "bottom": {"ionisation_energy": 6.23, "electron_affinity": 1.85}, "gap": 4.38}, "one-shot HSE06": {"top": {"ionisation_energy": 6.76, "electron_affinity": 1.16}, "bottom": {"ionisation_energy": 6.97, "electron_affinity": 1.37}, "gap": 5.6}}}, "r²SCAN+rVV10_structure": {"about": "Coordinations are Hoppe's effective ones, with their weighted bond lengths. An anion's charge is Bader's, with its hydrogens'. A face's anions are those down to 1.2 Å under its outer layer of cations.", "space_group_within_0.05_A": "P1", "its_cut_leaves_two_like_faces": false, "the_crystal": {"coordination": 6.8, "bond_A": 2.148, "bader_charge_e": 2.68, "anions": ["4 O on 3 cations at 2.12 Å, -1.33 e", "4 O on 4 cations at 2.19 Å, -1.35 e"]}, "layers_of_cations_from_the_top": {"coordination": [5.0, 6.4, 6.8, 6.7, 6.8, 6.8, 6.8, 6.8, 6.7, 6.8, 6.7, 5.2], "bond_A": [2.078, 2.139, 2.147, 2.148, 2.148, 2.148, 2.148, 2.149, 2.15, 2.16, 2.175, 2.085], "bader_charge_e": [2.61, 2.68, 2.68, 2.68, 2.68, 2.68, 2.68, 2.68, 2.68, 2.68, 2.66, 2.62]}, "spacings_between_them_A": [1.638, 1.924, 1.803, 1.842, 1.824, 1.831, 1.823, 1.822, 1.838, 1.844, 1.662], "their_changes_from_the_crystal's_percent": [-10.5, 5.1, -1.5, 0.6, -0.3, 0.0, -0.4, -0.4, 0.4, 0.8, -9.2], "each_face's_anions_and_any_foreign_ones_inside": {"top": ["1 O on 2 cations at 1.98 Å, -1.25 e", "3 O on 3 cations at 2.16 Å, -1.32 e", "1 OH on 2 cations at 2.24 Å, -0.72 e"], "bottom": ["1 O on 2 cations at 2.03 Å, -1.28 e", "3 O on 3 cations at 2.18 Å, -1.33 e", "1 OH on 2 cations at 2.23 Å, -0.71 e"]}, "cell_A": [[5.062, 0.0, 0.0], [0.0, 7.325, 0.0], [0.0, 0.0, 36.3]], "fractional_positions": {"H": "0.0907 0.9349 0.8073; 0.8059 0.2076 0.1927", "O": "0.8995 0.9368 0.8057; 0.5677 0.4355 0.7830; 0.0636 0.5655 0.7772; 0.4655 0.9600 0.7761; 0.0608 0.1890 0.7523; 0.4584 0.6936 0.7297; 0.9241 0.8181 0.7281; 0.5262 0.2155 0.7261; 0.9305 0.4538 0.7015; 0.5392 0.9534 0.6798; 0.0681 0.0760 0.6776; 0.4653 0.4725 0.6755; 0.0700 0.7137 0.6509; 0.4589 0.2118 0.6291; 0.9276 0.3362 0.6269; 0.5364 0.7314 0.6256; 0.9260 0.9733 0.6005; 0.5377 0.4711 0.5789; 0.0699 0.5965 0.5766; 0.4590 0.9891 0.5752; 0.0703 0.2322 0.5502; 0.4584 0.7303 0.5283; 0.9255 0.8563 0.5262; 0.5372 0.2477 0.5248; 0.9252 0.4914 0.4999; 0.5370 0.9895 0.4778; 0.0713 0.1168 0.4759; 0.4584 0.5064 0.4746; 0.0707 0.7511 0.4499; 0.4581 0.2489 0.4272; 0.9226 0.3770 0.4254; 0.5356 0.7647 0.4243; 0.9165 0.0121 0.4011; 0.5397 0.5057 0.3767; 0.0770 0.6411 0.3759; 0.4545 0.0258 0.3734; 0.0873 0.2706 0.3516; 0.9141 0.9137 0.3275; 0.4592 0.7722 0.3270; 0.5477 0.2796 0.3206; 0.9122 0.5405 0.3046; 0.0780 0.1966 0.2781; 0.4452 0.5550 0.2745; 0.5432 0.0276 0.2706; 0.0999 0.8369 0.2602; 0.8627 0.5398 0.2323; 0.3998 0.3198 0.2211; 0.8697 0.1479 0.2145; 0.3529 0.8224 0.2007", "Zr": "0.7137 0.1811 0.7763; 0.7374 0.7072 0.7737; 0.2529 0.4445 0.7351; 0.2690 0.9654 0.7247; 0.7293 0.6940 0.6800; 0.7320 0.2304 0.6738; 0.2639 0.9551 0.6303; 0.2671 0.4868 0.6242; 0.7302 0.2131 0.5795; 0.7311 0.7456 0.5735; 0.2648 0.4723 0.5295; 0.2654 0.0049 0.5231; 0.7307 0.7314 0.4792; 0.7302 0.2638 0.4725; 0.2644 0.9915 0.4286; 0.2641 0.5217 0.4226; 0.7330 0.2473 0.3776; 0.7301 0.7831 0.3732; 0.2692 0.5043 0.3293; 0.2695 0.0450 0.3202; 0.7498 0.7679 0.2823; 0.7240 0.3159 0.2656; 0.2508 0.0546 0.2291; 0.2412 0.5951 0.2273"}}, "notes_on_the_results": {"doubts": ["The bare film leaves this phase, so the energy of the change from it includes that, and is only rough. "]}, "run_times": ["a crystal's r²SCAN+rVV10 relaxation in VASP, with steps from PET-MAD, 2 runs (12 atoms): 274 to 1,361 s each on 16 vCPUs (AMD EPYC).", "a search of the faces with the learned potential PET-MAD, 5 runs (72 to 75 atoms): 256 to 495 s each on 16 vCPUs (AMD EPYC, Intel Xeon).", "a film's r²SCAN+rVV10 relaxation in VASP, with steps from PET-MAD, 31 runs (72 to 75 atoms): 659 to 6,492 s each on 16 vCPUs (AMD EPYC, Intel Xeon).", "relaxations with the learned potential PET-MAD, 5 runs (72 to 75 atoms): 41 to 191 s each on 8 vCPUs (AMD EPYC).", "a film's single points in VASP, in r²SCAN+rVV10, r²SCAN, PBEsol and the LDA, with Bader's charges by critic2, 2 runs (72 to 75 atoms): 1,261 to 1,325 s each on 16 vCPUs (AMD EPYC).", "a film's one-shot HSE06 single point in VASP, after one in r²SCAN+rVV10 (75 atoms): 1,259 s on 32 vCPUs (AMD EPYC).", "a crystal's single points in VASP, in r²SCAN+rVV10, r²SCAN, PBEsol and the LDA, with Bader's charges by critic2 (12 atoms): 180 s on 8 vCPUs (AMD EPYC).", "a crystal's one-shot HSE06 single point in VASP, after one in r²SCAN+rVV10, 3 runs (12 atoms): 143 to 197 s each on 8 vCPUs (AMD EPYC, Intel Xeon).", "a crystal's single points in VASP, in r²SCAN+rVV10, r²SCAN, PBEsol and the LDA, with Bader's charges by critic2, 2 runs (12 atoms): 179 to 240 s each on 16 vCPUs (AMD EPYC).", "a film's one-shot HSE06 single point in VASP, after one in r²SCAN+rVV10 (72 atoms): 1,826 s on 16 vCPUs (Intel Xeon).", "a molecule's r²SCAN+rVV10 relaxation in VASP, and its single points in the other functionals (3 atoms): 457 s on 16 vCPUs (AMD EPYC)."]}